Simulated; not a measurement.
{"formula": "CHCuN7", "space_group": "P2_12_12_1", "property": "Bader charges", "method": {"name": "r²SCAN+rVV10, with Bader's analysis of the density", "program": "our DFT code", "known_error": "In our tests on over 100 crystals, our DFT code's and VASP's mean charges of an element differed by 0.01 e in the median, and by about 0.3 e at most, in perchlorates, where our DFT code's match a calculation with all the electrons."}, "notes": ["Sites are numbered by element in the order of the structure's list, and are given only where an element's atoms differ by 0.05 e or more.", "A Bader charge is not an oxidation state: in a salt it's usually smaller, and in an alloy it also counts how the atoms share the space.", "Our own script averages the atoms' charges, and gives any maximum of the density on a bond between two like atoms of a non-metal or metalloid to those atoms.", "The remaining notes are on the crystal's structure and ground state.", "r²SCAN makes azides too stable beside N₂. So an azide can seem stable though the real one would release energy by giving off N₂.", "Without a U, the gap in r²SCAN+rVV10 of a compound with moments on an open d shell can be several times too narrow.", "r²SCAN+rVV10 can choose the wrong magnetic order, or give one to a crystal that really has none."], "structure": {"cell": {"a": 6.688, "b": 7.361, "c": 9.545}, "sites": [["Cu", "4a", 0.0879, 0.2349, 0.4825], ["C", "4a", 0.1748, 0.9979, 0.7392], ["N", "4a", 0.0063, 1.0046, 0.2307], ["N", "4a", 0.0733, 0.9041, 0.1292], ["N", "4a", 0.1628, 0.0678, 0.3018], ["N", "4a", 0.169, 0.6071, 0.9712], ["N", "4a", 0.1776, 0.443, 0.9825], ["N", "4a", 0.1833, 0.2884, 0.9909], ["N", "4a", 0.2273, 0.1013, 0.6314], ["H", "4a", 0.0224, 0.9736, 0.7711]], "relaxed_in": "r²SCAN+rVV10", "starting_structure": "a measured one from the Crystallography Open Database"}, "values": {"mean_charges_e": {"Cu": 1.13, "C": 1.09, "N": -0.34, "H": 0.14}, "charges_of_unlike_sites_e": {"N1": -0.06, "N2": -0.21, "N3": -0.75, "N4": -0.41, "N5": -0.2, "N6": 0.04, "N7": -0.78}, "mean_basin_volumes_Å3": {"Cu": 10.8, "C": 8.7, "N": 12.9, "H": 6.9}}, "ground_state": {"method": "r²SCAN+rVV10", "program": "our DFT code", "energy_above_hull_meV_per_atom": 435, "magnetic_order": "antiferromagnetic"}, "run_times": {"this_property": ["Our DFT code, r²SCAN+rVV10 single point with Bader charges (40 atoms, 90 k-points, spin-polarised): 2.9 min on 16 vCPUs (AMD EPYC)."]}}